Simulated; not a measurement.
{"formula": "NaNiIO6", "space_group": "P312", "property": "large polarons", "method": {"name": "r²SCAN, by Fröhlich's model and Feynman's solution of it, from the band masses, the Born charges and the vibrations at Γ", "program": "dft", "known_error": "In our tests on six simple semiconductors and halides, the electrons' coupling lay within 20% of the value that follows from measurements in five (listed by Devreese, arXiv:cond-mat/0004497) and was half of it in CuCl (whose measured phonon we took from memory), and holes, edges of d or f bands and compounds of Pb, Bi or Po weren't tested."}, "notes": ["Spin–orbit coupling is left out. Where an edge is made of the levels of I, other than s levels, it can change that carrier's mass severalfold, and the other values change with the mass.", "Masses are in electron masses, at the polar phonons' energy from each band edge, and α is the Fröhlich coupling. The model leaves out short-range forces, which can trap a carrier whatever its α.", "Here k is in the reciprocal vectors of the cell that is given.", "The remaining notes are on the crystal's structure and ground state.", "The gap in r²SCAN is typically 20 to 30% too narrow, by our tests."], "caution": "Some of these results are doubtful; see the notes after them.", "values": {"electron_frohlich_coupling": 2.99, "electron_polaron_binding_meV": 167, "electron_polaron_mass_m_e": 7.9, "hole_frohlich_coupling": 3.37, "hole_polaron_binding_meV": 190, "hole_polaron_mass_m_e": 13, "mean_longitudinal_polar_phonon_meV": 54}, "structure": {"cell": {"a": 4.935, "c": 5.189}, "sites": [["Na", "1a", 0, 0, 0], ["Ni", "1d", "1/3", "2/3", 0.5], ["I", "1f", "2/3", "1/3", 0.5], ["O", "6l", 0.003, 0.3737, 0.7019]], "relaxed_in": "r²SCAN", "starting_structure": "a calculated one from the Materials Project"}, "ground_state": {"method": "r²SCAN", "program": "dft", "energy_above_hull_meV_per_atom": 0, "magnetic_order": "none"}, "notes_on_the_results": {"notes": ["ε∞ is 4.84 and ε₀ is 8.48, and 1/ε∞ − 1/ε₀, as a mean over directions, is 0.0917. The longitudinal polar modes that screen most lie between 25 and 90 meV. One mean stands for them only roughly.", "Electrons, at a point near k = (0.67, −0.33, 0.39): the conductivity mass is 4.3, and α uses ⟨√m⟩² = 3.9. Summed over the polar modes, α is 2.99, and with a mean phonon of 54 meV the length √(ħ/2mω) is 4.3 Å. The polaron is bound by 167 meV, and its mass is 7.9. So heavy a carrier, with so short a length, may really be a small polaron, which this model doesn't describe.", "Holes, at a point near k = (0.33, 0.33, 0.04): the conductivity mass is 6.1, and α uses ⟨√m⟩² = 5.0. Summed over the polar modes, α is 3.37, and with a mean phonon of 54 meV the length √(ħ/2mω) is 3.8 Å. The polaron is bound by 190 meV, and its mass is 13. So heavy a carrier, with so short a length, may really be a small polaron, which this model doesn't describe.", "Each band within 0.12 eV of an edge is calculated out to 0.4 Å⁻¹ from it, and interpolated smoothly between the calculated directions. The conductivity mass is from the carriers' mean squared speed in those bands, by Boltzmann's weights. Their kT is set to two fifths of the phonons' energy, so that a parabolic band's current would be carried at that energy.", "For the coupling and the range of masses, a band is taken as a parabola in each direction, which understates α and the polaron's mass where it flattens further out. Where it doesn't reach the phonons' energy, the parabola is fitted where it comes nearest to that, and is rough. In the coupling, a split-off band counts by its Boltzmann factor at 300 K, or is left out if it's over 0.04 eV away and flat in some direction. A polaron's mass is the conductivity mass times the factor that Feynman's whole solution gives for the ellipsoid that best fits its band."]}, "run_times": {"this_property": ["r²SCAN DFPT Γ-point phonons, permittivity and Born charges with their ground state (9 atoms, 150 k-points, further k-points of its own for the field's response): 19 s on 16 vCPUs (AMD EPYC).", "r²SCAN single point with band energies, 4 runs (9 atoms, 96 k-points): from 6 s (bands at 1 k-point) to 12 s (bands at 71 k-points) on 4 vCPUs (AMD EPYC), summing to 36 s.", "Together these used 7.5 vCPU-minutes."]}}